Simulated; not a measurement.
{"formula": "K4Rh3IrO8", "space_group": "R-3m", "property": "Mössbauer parameters", "of": {"nucleus": "193Ir"}, "method": {"name": "r²SCAN", "program": "dft", "known_error": "These runs use's own PAW data, which differ from the ground state's."}, "notes": ["Spin–orbit coupling is left out, which can move the gradients at and beside Ir. In our tests it moved some heavy elements' by next to nothing, and Bi's in Bi₂Se₃ by over half.", "The remaining notes are on the crystal's structure and ground state.", "In our tests on compounds of Rh, Ir, Pd, Pt or Au with oxygen or a halogen, the gap in r²SCAN was typically 30 to 50% narrower than HSE06's, which may itself be too wide.", "With spin–orbit coupling a gap in r²SCAN is usually too narrow, so it needn't be nearer the real one than the gap without."], "structure": {"cell": {"a": 6.431, "c": 16.952}, "sites": [["K", "3a", 0, 0, 0], ["K", "9e", 0.5, 0, 0], ["Rh", "9d", 0.5, 0, 0.5], ["Ir", "3b", 0, 0, 0.5], ["O", "6c", 0, 0, 0.2235], ["O", "18h", 0.1672, 0.8328, 0.5558]], "relaxed_in": "r²SCAN", "starting_structure": "a calculated one from the Alexandria database"}, "values": {"sites": {"Ir": {"isomer_shift_mm_per_s": -1.48, "quadrupole_splitting_mm_per_s": 0.25, "Vzz_1e21_V_per_m2": 1.6, "asymmetry": 0, "Vzz_axis": "along c"}}}, "ground_state": {"method": "r²SCAN", "program": "dft", "energy_above_hull_meV_per_atom": 13, "magnetic_order": "none"}, "notes_on_the_results": {"notes": ["The parameters are for atoms at rest. Velocities are for the γ ray of 73 keV. The splitting has the sign of eQVzz, for the ground level's tabulated quadrupole moment Q of +751 mb (Stone, IAEA, INDC(NDS)-0833, 2021).", "By Löwdin's projections in the DFT code, Ir's d orbitals hold 7.37 electrons, and dxy + dx²−y² − (dxz + dyz)/2 − dz² is −0.42, with z along the axis of Vzz. These counts move charge from anions to cations, so they compare only between sites with like neighbours, and to about 0.03 electron. A positive imbalance makes Vzz more positive, but uneven p orbitals, which aren't counted, often outweigh it.", "The isomer shift is against Ir metal, from the density at the nucleus by a straight line that is fitted to the measured shifts of 7 sites. So few sites make the known error itself unsure, and five of them are complex ions, which we calculated in salts of our own choice."]}, "run_times": {"this_property": ["r²SCAN single point with electric field gradients (16 atoms, 6×6×6 k-mesh): 23 s on 4 vCPUs (Intel Xeon).", "r²SCAN single point (16 atoms, 6×6×6 k-mesh): 21 s on 4 vCPUs (Intel Xeon).", "Together these used 2.9 vCPU-minutes."]}}